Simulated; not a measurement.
{"formula": "Fr2AgBi", "space_group": "Cmcm", "property": "refractive index and optical absorption", "method": {"name": "r²SCAN+rVV10 by independent particles, moved to HSE06's gap, without excitons, local fields, phonons or spin–orbit coupling", "program": "dft", "known_error": "In our tests on 54 crystals with direct gaps over 1.2 eV, it missed the refractive index measured below the gap by 3% on average, while Abbe numbers were about a quarter too high, and absorption near the edge was often only half the measured."}, "notes": ["If p, d or f levels of Bi form a band edge, spin–orbit coupling mixes them, which can brighten a weak or forbidden transition, though not one that parity forbids, and can shrink the spread between polarisations.", "The onsets share the error of HSE06's gap. In our tests on 56 compounds of Tl, Pb or Bi, HSE06 without spin–orbit coupling missed the measured gap by 0.5 eV on average, and was usually too wide.", "The remaining notes are on the crystal's structure and ground state.", "Nearly all the compounds of Fr from which the hull is built are copies of like elements' compounds, so a missing competing phase is likelier than usual.", "With spin–orbit coupling a gap in r²SCAN+rVV10 is usually too narrow, so it needn't be nearer the real one than the gap without."], "caution": "The crystal's structure or ground state is in some doubt; see the notes after the results.", "values": {"refractive_index_at_long_wavelengths": 2.85, "electronic_permittivity": 8.14, "refractive_index_at_589_nm": 3.88, "refractive_index_at_589_nm_by_polarisation": {"along a": 3.39, "along b": 3.98, "along c": 4.26}, "birefringence_at_long_wavelengths": 0.35, "birefringence_at_589_nm": 0.865, "abbe_number": null, "onset_of_direct_absorption_at_1_per_μm_eV": 1.6, "onset_above_band_gap_eV": 0.64, "onset_of_direct_absorption_at_10_per_μm_eV": 1.89, "direct_absorption_at_589_nm_per_μm": 27, "efficiency_of_an_ideal_solar_cell_0.5_μm_thick_by_direct_absorption_percent": 15.7}, "structure": {"cell": {"a": 11.961, "b": 8.454, "c": 7.02}, "sites": [["Fr", "8g", 0.1691, 0.3356, 0.25], ["Ag", "4a", 0, 0, 0], ["Bi", "4c", 0, 0.7474, 0.25]], "relaxed_in": "r²SCAN+rVV10", "starting_structure": "a guess, made by putting other elements into another crystal's structure, with its cell estimated from like compounds, by learned potentials and a fit to DFT's volumes"}, "ground_state": {"method": "r²SCAN+rVV10", "program": "dft", "energy_above_hull_meV_per_atom": 0, "magnetic_order": "none"}, "notes_on_the_results": {"notes": ["Every transition is moved up by 0.17 eV, which makes the least direct gap 0.96 eV, as in HSE06. That is also its band gap.", "The transition across r²SCAN+rVV10's least direct gap, at Γ, is forbidden or nearly so: its Kane energy 2|p|²/m is under 0.01 eV. The first transition at that point whose mean Kane energy is 1 eV or more lies 0.64 eV higher.", "Direct absorption that is under 1 per μm, but can still matter in a thick piece, begins at the least direct gap of 0.96 eV.", "Some polarisation reaches 1 per μm at 1.56 eV, and at 1.65 eV all of them do, a spread of 0.09 eV. By axis, it is first reached at 1.56 eV along a, 1.61 eV along b and 1.65 eV along c.", "Up to 8 eV, the mean ε₂, smoothed by 0.1 eV, has peaks of 13 at 2.7 eV and 8.3 at 4.0 eV.", "Light of 589 nm lies above the direct gap, so the index there is the real part of a complex one, which we haven't tested and which can change fast with the wavelength. The mean index doesn't rise from 656 nm to 486, where it is 4.01 and 3.49, so it has no Abbe number.", "Sunlight (AM1.5G) offers 50.6 mA/cm² above the band gap of 0.96 eV, of which a film 500 nm thick on a mirror, with no reflection at its front, absorbs 26.1. With only the radiative loss of a perfect absorber with that gap, a film's efficiency would be 15.7%.", "Spin–orbit coupling, which is left out, narrows the band gap by 0.28 eV, but hardly changes the least direct one.", "The remaining notes are on the crystal's structure and ground state.", "At its size, the gap in r²SCAN+rVV10 is typically 20 to 40% too narrow, by our tests, and can be under half the real one."]}, "run_times": {"this_property": ["HSE06 single point with band energies (8 atoms, 60 k-points, bands at 5 k-points): 59 s on 32 vCPUs (Intel Xeon).", "r²SCAN+rVV10 single point with independent-particle optics, 2 runs (8 atoms, 105 k-points): 75 s (1 k-point for the optics, 16 empty bands) and 14 min (59 empty bands, k·p interpolation between the k-points) on 4 vCPUs (Intel Xeon).", "Together these used 94 vCPU-minutes."]}}